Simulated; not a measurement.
{"formula": "NaOsO3", "space_group": "Pnma", "property": "the elastic constants, and the bulk, shear and Young's moduli, in a hybrid", "method": {"name": "small strains in a hybrid, starting from the crystal as relaxed in HSEsol", "program": "dft", "run_in": "HSEsol", "as_run": ["The DFT code strained the relaxed crystal in HSEsol. Its stresses aren't corrected for its coarse k-mesh, since we make no such correction for a magnetic insulator."], "in_general": "The crystal is strained slightly along each independent direction, in the hybrid that relaxed it and its own magnetic order. Each cell's atoms are relaxed on a coarse k-mesh, and r²SCAN's change of stress on a fine one corrects for that, except in a magnetic or correlated insulator, or where a strain nearly closes r²SCAN's gap. The moduli are Hill's means at 0 K. The DFT code relaxes the crystal and each strained cell's atoms, and gives the stresses. Our own scripts combine them and fit the constants."}, "notes": ["The DFT code strained the relaxed crystal in HSEsol. Its stresses aren't corrected for its coarse k-mesh, since we make no such correction for a magnetic insulator."], "values": {"bulk_modulus_in_GPa": 176, "shear_modulus_in_GPa": 106, "Young's_modulus_in_GPa": 265}, "structure": {"cell": {"a": 5.333, "b": 7.507, "c": 5.278}, "sites": [["Na", "4c", 0.034, 0.25, 0.4923], ["Os", "4a", 0, 0, 0], ["O", "4c", 0.4874, 0.25, 0.5761], ["O", "8d", 0.2113, 0.5387, 0.71]], "relaxed_in": "HSEsol", "starting_structure": "a calculated one from the Materials Project"}, "notes_on_the_results": {"notes": ["Elastic constants in GPa (atoms relaxed under strains of about 1%, x along a and y in the plane of a and b): C₁₁ = 314, C₁₂ = 78.9, C₁₃ = 154, C₂₂ = 400, C₂₃ = 60.8, C₃₃ = 289, C₄₄ = 79.0, C₅₅ = 167, C₆₆ = 83.5.", "A polycrystal, by Hill's mean: bulk modulus 176 GPa, shear modulus 106 GPa, Young's modulus 265 GPa, Poisson's ratio 0.25."]}, "run_times": {"this_calculation": ["HSEsol relaxation in a fixed cell for the elastic constants, 7 runs (20 atoms, 32 k-points, spin-polarised): from 5.0 min to 21 min (both of those: 6 steps) on 16 vCPUs, summing to 64 min."]}}